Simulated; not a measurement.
{"formula": "ScNi2Sn", "space_group": "Fm-3m", "property": "vacancy", "of": {"defect": "Sn vacancy", "ends_as": "Ni on Sn's site beside a vacancy of Ni", "charge": 0}, "method": {"name": "r²SCAN supercell, relaxed in a fixed cell", "program": "dft", "known_error": "In 25 pure metals the vacancy's energy was 0.3 eV from the measured one on average and up to 1.1 eV off; no alloy or metallic compound was checked, and of magnetic compounds only two oxides, whose O vacancies were 0.3 and 0.9 eV too high."}, "notes": ["It is in a supercell of 64 atoms that repeats every 10.8 Å.", "In the compound the chemical potential of Sn is at most its element's, and wherever it is lower, the vacancy costs less by as much.", "The values leave out spin–orbit coupling."], "structure": {"cell": {"a": 6.21}, "sites": [["Sc", "4a", 0, 0, 0], ["Ni", "8c", 0.25, 0.25, 0.25], ["Sn", "4b", 0.5, 0.5, 0.5]], "relaxed_in": "r²SCAN", "starting_structure": "a measured one from the Crystallography Open Database"}, "values": {"formation_energy_with_its_atom_put_in_its_element_eV": 1.69, "the_same_with_no_atom_moved_eV": 3.57, "element_as": "grey Sn (space group Fd-3m)", "change_of_net_moment_muB": 0.0}, "ground_state": {"method": "r²SCAN", "program": "dft", "energy_above_hull_meV_per_atom": 5, "magnetic_order": "none"}, "notes_on_the_results": {"notes": ["Relaxing moves the nearest atoms: 8 Ni by between 2.58 Å inwards and 0.23 Å outwards; 6 Sc by 0.19 Å inwards on average. One Ni atom moves into the empty site and leaves its own, so the defect is an antisite beside a vacancy of Ni. The distances that shorten by 0.4 Å or more, to under 3.6 Å, are 3 Ni–Sc from 5.15 to 2.90 Å, 3 Ni–Ni from 4.39 to 2.62 Å and 1 Ni–Ni from 5.38 to 2.80 Å.", "A learned potential (PET-OMat) gave DFT its first guess. It also pushed the atoms around this vacancy to look for other minima, and the lowest that it reached in that way led DFT to the form that counts. Such a search can miss a still lower one. Also relaxed: the same site from the undistorted crystal, 1.77 eV higher (its largest move is Sc's 0.08 Å). That comparison is only on the relaxation's coarser k-points."]}, "run_times": {"this_property": ["The learned potential PET-OMat, relaxations of a supercell with a vacancy (63 atoms, 1 defect position): 33 s on 16 vCPUs (Intel Xeon).", "r²SCAN relaxation in a fixed cell, 3 runs (3×3×3 k-mesh): from 17 s (63 atoms, 4 steps) to 52 s (63 atoms, 5 steps) on 16 vCPUs (AMD EPYC), summing to 1.8 min.", "r²SCAN single point, 6 runs (63 atoms): from 13 s (3×3×3 k-mesh) to 4.0 min (6×6×6 k-mesh) on 16 vCPUs (AMD EPYC), summing to 8.0 min.", "r²SCAN single point, 2 runs (4 atoms): 5 s (432 k-points) and 8 s (3,456 k-points) on 4 vCPUs (AMD EPYC).", "Together these used 2.8 vCPU-hours.", "Its runs, timed or not, include those on the perfect crystal, but not any shared ones behind its element's energy."]}}